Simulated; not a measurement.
{"film": "amorphous In–Si oxide (In:Si = 5:1)", "defect": "one added H", "series": "Added H atoms in amorphous In–Si oxide (In:Si = 5:1), from site to site", "method": "Plane-wave PAW DFT in our DFT code, at the one k-point (¼, ¼, ¼) and at the film's own fixed lattice. r²SCAN found the structures, with the middle of a smooth cutoff at 330 eV in the searches and then at 540 eV. HSE06, DD-PBE0 and HISS are single points at those structures, at 510 eV. DD-PBE0 has 1/ε∞ = 0.274 of exact exchange, by the film's calculated ε∞, and HISS is a double range-separated hybrid. An even number of electrons was relaxed without spin, and then tested for a lower magnetic state in r²SCAN, but in the hybrids only at saddles with a narrow gap. \"HSE06, relaxed\" is no single point, but has each structure converged again in HSE06. At each charge DFT relaxed starting structures about the site, and for a full shell that stayed there a learned potential proposed more. The lowest form at the site was taken, which needn't be the lowest in the cell. Where hops were searched, it then settled, step by step, into any lower minimum that it reaches with its electrons kept, either over less than 0.2 eV or, if that minimum is no hop away, by a way no higher than its lowest hop. Values are for the settled form unless they say otherwise. H was searched throughout one sphere, of radius 3.5 Å about an O, so its forms lie at different places. At +1 it's a hydroxyl. At −1 it was searched as H⁻ on metal, and separately as a hydroxyl beside two electrons that metals trap within 4.2 Å of the H, and a level takes the lower of those in each method unless it says otherwise. That second search mostly began by drawing two metals together as the O between them made way, or by making room for a lone pair on any Sn, Sb or Ge. It had no learned potential, hops or settling, so how fast its form arises is unknown, and charge 0 wasn't started from it. A hop moves an O or H by over 1.5 Å to another site, or changes what an H is bonded to. It keeps any trapped electrons at every minimum and saddle on its way, and in r²SCAN has a barrier back of at least 0.15 eV. Its barrier is r²SCAN's highest saddle over the start, with no zero-point energy or correction for images. Where it has several, those within 0.1 eV of that one were tested too, and some lower ones, as where its prefactor is large. Its rate adds the waiting time over any of them that lengthens the wait by a quarter or more in some method. An untested one may still be the slowest. A rate is along that one way, and counts no time in any minimum but the start. A hop's end may fall further. A single hop may be undone, so these aren't the activation energies of diffusion. Climbing-image nudged elastic bands (NEBs) ran towards the likeliest neighbouring minima. A saddle was sought at each hump, and any that converged was relaxed down both sides, until saddles, or NEBs with no hump, joined the two ends, or a few rounds had run. The lowest hops found are given, with each sort of end in turn. Rates are from harmonic transition-state theory with quantum modes and no thermal expansion, times Skodje and Truhlar's tunnelling factor for a parabolic barrier. A prefactor is one saddle's rate divided by exp(−barrier/kT), so it includes the zero-point energy, which the barrier leaves out. Every method's rate has r²SCAN's prefactor, in which any other mode within 15 cm⁻¹ of zero counts as 15. The modes are the whole cell's, at the lower cutoff. Structures and charges are r²SCAN's. A metal counts as bonded to O and to H within 2.65 and 2.45 Å for In and 2.15 and 1.95 Å for Si. A bond to O is broken or made if it passes that by 0.15 Å on both sides. Coordinates are in Å from the O, the vacant site, the H or the middle of two H.", "film's_making": "The film is modelled by 6 cubic and periodic cells of 155 atoms, with no surface and no hydrogen of their own. They're fully oxidised (In at +3, Si at +4), so no cation dopes them, and they have no carriers. A learned potential cooled each from a melt, at 30 K/ps from 1,900 to 700 K, at no pressure. Its cations began mixed at random, and cells so small can't show whether they would separate. r²SCAN relaxed the cells to zero pressure, though a cube keeps a shear stress, mostly of 1 to 2 GPa, and aged them: it put a vacancy (neutral, and +2) or a proton at each O, or a hydride beside each metal atom, relaxed, undid that and relaxed again, and kept forms that were over 0.04 eV lower with no O–O or metal–metal bond. A wider search can still find lower ones. A sputtered or ALD film isn't made so, and its structure may differ.", "known_errors": "A random sample of defects was repeated, across some tens of amorphous oxides of In or Sn with various other cations. At the same structures, 55 r²SCAN barriers differed in VASP by 0.04 eV (root mean square; 5% of their mean). Against the RPA at the same structures, 227 barriers differed by 14% of their mean in r²SCAN, 8% in HSE06, 7% in DD-PBE0 and 18% in HISS (root mean squares). On average r²SCAN's were 7% lower, and HISS's 7% higher. The following tests are of the same methods in amorphous In–Ga–Zn oxides, and not in this film. At 34 sites r²SCAN's search was repeated with twice the effort and another seed. Of their 50 lowest barriers, 37 stayed within 0.05 eV. The rest moved by a median of 24%, and three several-fold, mostly as the defect began in another form. At the full cutoff and with opposite finite differences, 12 hops' r²SCAN prefactors moved by 0.08 of a decade (root mean square; 20%), but the harmonic approximation itself wasn't tested. Converged again in cells eight times as large, in r²SCAN at the lower cutoff, 61 barriers moved by 0.10 eV (root mean square; 12% of their mean), and most where the defect rearranges the film widely. Nine more had saddles whose filled level lay over r²SCAN's conduction edge or within 0.3 eV of it, and at least four of those ionised. Even with their electrons kept at the defect, the nine fell by 25% on average (17% in HSE06 at those structures), and two by over 75%. ", "lab_check": "Nothing that this method gives for defects in this film has been checked against measurements. Against six measured amorphous oxides with Sn or Mg, HSE06's gaps were on average 31% too narrow, and HISS's and DD-PBE0's 12 and 15% off (root mean squares). What follows is of the same method in oxides of In, Ga and Zn alone. We found no measurement of single hops in a film, or of H⁻'s, so only H⁺'s long-range diffusion was tested. For H⁺ in crystalline In₂O₃, HSE06's diffusivity at 450 °C was 6 times the measured one, within our bar of 30 times, but its activation energy was 44% (0.21 eV) too high, which misses our bar of 25%. In amorphous InGaZnO₄, HSE06's diffusivity (a geometric mean of eight cells) was off from four measured ones by a factor of 12 (from the logarithms' root mean square), within the bar of 30, being about 12 times too low at 100 °C and 19 times too high at 400. Its activation energy was 54% (0.44 eV) over the slope through those four, which misses the bar of 25%, and the other methods' were 46 to 68% over. The search was widened after the first comparison, in which HSE06 had a factor of 14 and 61%. The four are from one study, by way of a later paper's figure, of films rich in H whose ratio we took to be 1:1:1, and don't lie on one line: deuterium's slope up to 200 °C is 0.89 eV, and H's from 300 °C is 1.29. In crystalline ZnO, where we set no bar as measured slopes disagree, HSE06's diffusivity at 300 °C was about 85 times two measured ones, which traps may lower. Models of films' anneals and transistors' drift that were built on like calculations have missed their tests against measurements.", "cell": {"atoms": "In50 Si10 O95", "side_Å": 12.83, "film's_density_g/cm³": 6.14}, "site": "cell 3, site 82, an O that was chosen at random, apart from its cell's others", "charges": [{"charge": "+1", "start": {"hydrogen_is": "a hydroxyl", "hydrogen": [{"nearest_O_Å": 0.989, "next_O_Å": 1.71, "between_those_O_Å": 2.6, "nearest_O's_metals": "In at 2.08 Å (5 O), In at 2.18 Å (6 O), In at 2.46 Å (6 O)", "Bader_charge_e": 0.64}]}, "search": "15 relaxations at neighbouring places, 33 NEBs and 37 saddles", "hops": [{"hop": "the proton moves to another O", "saddles_on_the_way": 2, "H_moves_Å": [1.62], "film's_change": {"furthest_move": "O by 0.71 Å", "move_over_0.5_Å": "1 O", "bonds_broken": "1 In–O", "bonds_made": "1 In–O"}, "saddle": {"its_unstable_mode_moves_most": "H", "hydrogen": [{"nearest_O_Å": 1.235, "next_O_Å": 1.27, "between_those_O_Å": 2.51, "nearest_O's_metals": "In at 2.19 Å (6 O), In at 2.20 Å (5 O), In at 2.24 Å (6 O)", "Bader_charge_e": 0.62}], "atoms_within_3.5_Å_of_the_moving_H_xyz": "H 0.00 0.00 0.00; O -1.03 -0.62 0.29; O 1.02 0.65 -0.40; In 1.33 1.95 1.14; In -1.86 -0.81 -1.73; O 1.54 -2.20 -0.18; O -0.64 2.03 1.74; O -1.87 1.43 -1.43; O -0.07 -0.34 -2.84; In -0.48 -2.79 0.43; In 0.23 1.76 -2.26; In -2.63 -0.35 1.77; O -0.68 -2.66 -1.72; In -1.76 2.80 0.18; In 3.16 0.32 -1.40", "imaginary_wavenumber_cm⁻¹": 1157}, "end": {"hydrogen_is": "a hydroxyl", "hydrogen": [{"nearest_O_Å": 0.987, "next_O_Å": 1.96, "between_those_O_Å": 2.9, "nearest_O's_metals": "In at 2.18 Å (5 O), In at 2.22 Å (6 O), In at 2.29 Å (6 O)", "Bader_charge_e": 0.62}]}, "end_over_the_start_eV": {"r²SCAN": 0.29, "HSE06": 0.4, "DD-PBE0": 0.41, "HISS": 0.5, "HSE06, relaxed": 0.39}, "barrier_eV": {"r²SCAN": 0.53, "HSE06": 0.7, "DD-PBE0": 0.74, "HISS": 0.91, "HSE06, relaxed": 0.7}, "barrier's_range_across_methods": {"eV": 0.37, "percent_of_their_mean": 52}, "zero-point_change_eV": -0.17, "rates": {"100 °C": {"prefactor_THz": 2100.0, "log10_of_the_rate_per_second": {"r²SCAN": 8.1, "HSE06": 5.8, "DD-PBE0": 5.3, "HISS": 3.1, "HSE06, relaxed": 5.8}, "range_in_decades": 5.0, "H's_rate_over_D's": 4.1}, "250 °C": {"prefactor_THz": 480.0, "log10_of_the_rate_per_second": {"r²SCAN": 9.5, "HSE06": 7.9, "DD-PBE0": 7.6, "HISS": 6.0, "HSE06, relaxed": 7.9}, "range_in_decades": 3.6, "H's_rate_over_D's": 2.8}, "400 °C": {"prefactor_THz": 230.0, "log10_of_the_rate_per_second": {"r²SCAN": 10.4, "HSE06": 9.1, "DD-PBE0": 8.8, "HISS": 7.6, "HSE06, relaxed": 9.1}, "range_in_decades": 2.8, "H's_rate_over_D's": 2.3}}}, {"hop": "the proton moves to another O", "saddles_on_the_way": 2, "H_moves_Å": [3.32], "film's_change": {"furthest_move": "O by 0.73 Å", "move_over_0.5_Å": "1 O", "bonds_broken": "1 In–O", "bonds_made": "2 In–O"}, "saddle": {"its_unstable_mode_moves_most": "H", "hydrogen": [{"nearest_O_Å": 1.201, "next_O_Å": 1.24, "between_those_O_Å": 2.44, "nearest_O's_metals": "Si at 1.64 Å (4 O), In at 2.46 Å (6 O)", "Bader_charge_e": 0.6}], "atoms_within_3.5_Å_of_the_moving_H_xyz": "H 0.00 0.00 0.00; O -0.55 -0.28 1.03; O 0.48 0.37 -1.09; Si 0.81 -0.25 1.96; In -1.39 -0.17 -1.80; O 1.89 0.75 1.31; In 0.85 2.35 -0.22; O -0.51 -2.37 -1.42; O -1.05 2.66 0.61; O 1.28 -1.83 1.94; In 0.87 -2.93 0.08; O -2.98 -0.68 -0.56; In 2.37 0.33 -2.35; In -2.88 -0.83 1.58; O 3.09 -1.13 -0.95", "imaginary_wavenumber_cm⁻¹": 834}, "end": {"hydrogen_is": "a hydroxyl", "hydrogen": [{"nearest_O_Å": 0.981, "next_O_Å": 1.91, "between_those_O_Å": 2.67, "nearest_O's_metals": "In at 2.10 Å (6 O), In at 2.23 Å (6 O), In at 2.32 Å (6 O)", "Bader_charge_e": 0.6}]}, "end_over_the_start_eV": {"r²SCAN": 0.49, "HSE06": 0.51, "DD-PBE0": 0.52, "HISS": 0.58, "HSE06, relaxed": 0.51}, "barrier_eV": {"r²SCAN": 1.28, "HSE06": 1.26, "DD-PBE0": 1.28, "HISS": 1.37, "HSE06, relaxed": 1.26}, "barrier's_range_across_methods": {"eV": 0.11, "percent_of_their_mean": 9}, "zero-point_change_eV": -0.13, "rates": {"100 °C": {"prefactor_THz": 1100.0, "log10_of_the_rate_per_second": {"r²SCAN": -2.2, "HSE06": -2.0, "DD-PBE0": -2.3, "HISS": -3.5, "HSE06, relaxed": -2.0}, "range_in_decades": 1.5, "H's_rate_over_D's": 3.9}, "250 °C": {"prefactor_THz": 360.0, "log10_of_the_rate_per_second": {"r²SCAN": 2.2, "HSE06": 2.4, "DD-PBE0": 2.2, "HISS": 1.3, "HSE06, relaxed": 2.4}, "range_in_decades": 1.1, "H's_rate_over_D's": 2.6}, "400 °C": {"prefactor_THz": 200.0, "log10_of_the_rate_per_second": {"r²SCAN": 4.7, "HSE06": 4.9, "DD-PBE0": 4.7, "HISS": 4.0, "HSE06, relaxed": 4.9}, "range_in_decades": 0.8, "H's_rate_over_D's": 2.2}}}, {"hop": "the proton moves to another O", "saddles_on_the_way": 1, "at_the_highest": "H turns on its O", "H_moves_Å": [4.57], "film's_change": {"furthest_move": "O by 0.72 Å", "move_over_0.5_Å": "3 O and 1 In", "bonds_broken": "3 In–O", "bonds_made": "3 In–O"}, "saddle": {"its_unstable_mode_moves_most": "H", "hydrogen": [{"nearest_O_Å": 0.971, "next_O_Å": 2.16, "between_those_O_Å": 2.78, "nearest_O's_metals": "In at 2.08 Å (5 O), In at 2.12 Å (6 O)", "Bader_charge_e": 0.57}], "atoms_within_3.5_Å_of_the_moving_H_xyz": "H 0.00 0.00 0.00; O -0.11 0.89 -0.38; O -1.57 -0.90 1.18; In -1.49 1.51 1.04; O 1.40 -1.63 1.32; In -0.40 0.77 -2.48; In 1.56 -2.14 -0.66; O 0.87 -1.11 -2.43; In -2.25 -2.04 -0.37; O -1.93 -0.99 -2.21; O -0.33 -2.99 -0.87; O -0.38 1.87 2.77; In -0.25 -2.16 2.59", "imaginary_wavenumber_cm⁻¹": 83}, "end": {"hydrogen_is": "a hydroxyl", "hydrogen": [{"nearest_O_Å": 0.98, "next_O_Å": 1.76, "between_those_O_Å": 2.71, "nearest_O's_metals": "In at 2.06 Å (5 O), In at 2.34 Å (6 O), In at 2.42 Å (6 O)", "Bader_charge_e": 0.58}]}, "end_over_the_start_eV": {"r²SCAN": 0.62, "HSE06": 0.59, "DD-PBE0": 0.58, "HISS": 0.54, "HSE06, relaxed": 0.59}, "barrier_eV": {"r²SCAN": 1.38, "HSE06": 1.51, "DD-PBE0": 1.52, "HISS": 1.65}, "barrier's_range_across_methods": {"eV": 0.27, "percent_of_their_mean": 18}, "zero-point_change_eV": -0.04, "rates": {"100 °C": {"prefactor_THz": 5.1, "log10_of_the_rate_per_second": {"r²SCAN": -5.9, "HSE06": -7.7, "DD-PBE0": -7.9, "HISS": -9.6}, "range_in_decades": 3.7, "H's_rate_over_D's": 1.0}, "250 °C": {"prefactor_THz": 4.9, "log10_of_the_rate_per_second": {"r²SCAN": -0.6, "HSE06": -1.8, "DD-PBE0": -2.0, "HISS": -3.2}, "range_in_decades": 2.6, "H's_rate_over_D's": 1.0}, "400 °C": {"prefactor_THz": 4.9, "log10_of_the_rate_per_second": {"r²SCAN": 2.4, "HSE06": 1.4, "DD-PBE0": 1.3, "HISS": 0.3}, "range_in_decades": 2.0, "H's_rate_over_D's": 1.0}}, "notes": ["At the saddle, relaxing in HSE06 led to another structure, with a move of 0.7 Å, so that has no value."]}]}, {"charge": "−1", "start": {"hydrogen_is": "H on metal", "hydrogen": [{"nearest_O_Å": 2.468, "its_metals": "In at 1.81 Å (5 O), In at 2.27 Å (6 O)", "Bader_charge_e": -0.44}]}, "search": "22 relaxations at neighbouring places, 18 NEBs and 22 saddles", "ionising": "It can give electrons to the conduction band, as it becomes a hydroxyl. In r²SCAN the lowest such way found has its top 1.10 eV over the start. That is only an upper bound, and has no rate, since the band lies well over its true edge at this k-point.", "hops": [{"hop": "H moves among the metals", "saddles_on_the_way": 2, "H_moves_Å": [4.07], "film's_change": {"furthest_move": "O by 0.74 Å", "move_over_0.5_Å": "2 O", "bonds_broken": "2 In–O", "bonds_made": "1 In–O"}, "saddle": {"its_unstable_mode_moves_most": "H", "hydrogen": [{"nearest_O_Å": 2.222, "its_metals": "In at 1.85 Å (5 O)", "Bader_charge_e": -0.37}], "atoms_within_3.5_Å_of_the_moving_H_xyz": "H 0.00 0.00 0.00; In -0.97 1.39 -0.73; O 1.90 -1.15 -0.05; O -2.15 -0.44 -1.08; O -0.73 1.83 1.50; In -1.92 -1.72 0.53; In 1.34 2.17 1.38; O 0.74 2.87 -0.65; O 1.81 0.37 2.48; O -0.52 1.41 -2.88; O -0.31 -3.24 0.32; In -0.07 -0.37 3.29; In 1.27 -2.90 -1.01", "imaginary_wavenumber_cm⁻¹": 235}, "end": {"hydrogen_is": "H on metal", "hydrogen": [{"nearest_O_Å": 2.455, "its_metals": "In at 1.88 Å (5 O), In at 1.92 Å (5 O)", "Bader_charge_e": -0.42}]}, "end_over_the_start_eV": {"r²SCAN": -0.07, "HSE06": -0.16, "DD-PBE0": -0.18, "HISS": -0.28, "HSE06, relaxed": -0.14}, "barrier_eV": {"r²SCAN": 0.89, "HSE06": 0.79, "DD-PBE0": 0.79, "HISS": 0.75, "HSE06, relaxed": 0.8}, "barrier's_range_across_methods": {"eV": 0.13, "percent_of_their_mean": 16}, "zero-point_change_eV": -0.01, "rates": {"100 °C": {"prefactor_THz": 5.5, "log10_of_the_rate_per_second": {"r²SCAN": 0.8, "HSE06": 2.0, "DD-PBE0": 2.1, "HISS": 2.6, "HSE06, relaxed": 2.0}, "range_in_decades": 1.8, "H's_rate_over_D's": 1.5}, "250 °C": {"prefactor_THz": 5.3, "log10_of_the_rate_per_second": {"r²SCAN": 4.2, "HSE06": 5.1, "DD-PBE0": 5.2, "HISS": 5.5, "HSE06, relaxed": 5.1}, "range_in_decades": 1.3, "H's_rate_over_D's": 1.4}, "400 °C": {"prefactor_THz": 5.2, "log10_of_the_rate_per_second": {"r²SCAN": 6.1, "HSE06": 6.8, "DD-PBE0": 6.8, "HISS": 7.1, "HSE06, relaxed": 6.8}, "range_in_decades": 1.0, "H's_rate_over_D's": 1.3}}}, {"hop": "from H on metal to a hydroxyl", "saddles_on_the_way": 1, "H_moves_Å": [2.68], "film's_change": {"furthest_move": "In by 1.16 Å", "move_over_0.5_Å": "1 In", "bonds_broken": "2 In–O"}, "saddle": {"its_unstable_mode_moves_most": "H", "hydrogen": [{"nearest_O_Å": 1.498, "its_metals": "In at 1.75 Å (4 O), In at 2.09 Å (6 O), In at 2.45 Å (6 O)", "Bader_charge_e": -0.13}], "atoms_within_3.5_Å_of_the_moving_H_xyz": "H 0.00 0.00 0.00; O -0.12 -1.43 -0.44; In 0.69 1.06 1.21; In -0.87 -0.02 -1.90; In -1.86 -1.15 1.09; O 1.93 -1.05 1.54; O -0.75 0.19 2.63; O -2.70 0.05 -0.53; O 1.22 0.71 -2.43; O 2.61 1.22 -0.04; In 1.90 -2.31 -0.25; Si 2.65 0.80 -1.64; O -1.67 2.02 -1.98", "imaginary_wavenumber_cm⁻¹": 975}, "end": {"hydrogen_is": "a hydroxyl", "hydrogen": [{"nearest_O_Å": 0.985, "next_O_Å": 1.77, "between_those_O_Å": 2.65, "nearest_O's_metals": "In at 2.16 Å (6 O), In at 2.25 Å (6 O)", "Bader_charge_e": 0.6}], "trapped_electrons": {"of_the_highest_filled_level": "In with 4 O has 31% (and gains 0.89 e)"}}, "end_over_the_start_eV": {"r²SCAN": -0.05, "HSE06": -0.13, "DD-PBE0": -0.07, "HISS": 0.11, "HSE06, relaxed": -0.15}, "barrier_eV": {"r²SCAN": 1.47, "HSE06": 1.54, "DD-PBE0": 1.6, "HISS": 1.79, "HSE06, relaxed": 1.54}, "barrier's_range_across_methods": {"eV": 0.32, "percent_of_their_mean": 20}, "zero-point_change_eV": -0.05, "rates": {"100 °C": {"prefactor_THz": 280.0, "log10_of_the_rate_per_second": {"HSE06": -6.4, "DD-PBE0": -7.1, "HISS": -9.7, "HSE06, relaxed": -6.4}, "range_in_decades": 3.4, "H's_rate_over_D's": 2.0}, "250 °C": {"prefactor_THz": 170.0, "log10_of_the_rate_per_second": {"HSE06": -0.6, "DD-PBE0": -1.1, "HISS": -3.0, "HSE06, relaxed": -0.6}, "range_in_decades": 2.4, "H's_rate_over_D's": 1.6}, "400 °C": {"prefactor_THz": 140.0, "log10_of_the_rate_per_second": {"HSE06": 2.6, "DD-PBE0": 2.2, "HISS": 0.7, "HSE06, relaxed": 2.6}, "range_in_decades": 1.9, "H's_rate_over_D's": 1.5}}, "notes": ["At the saddle, in r²SCAN, the highest filled level lies over the conduction edge or within 0.3 eV of it, so in a larger cell the band may take its electrons.", "At the end, in r²SCAN, the highest filled level lies over the conduction edge or within 0.3 eV of it, so in a larger cell the band may take its electrons."]}]}], "note_on_the_runs": "A run of rough relaxations has up to four, with the time of all and the steps of the longest.", "run_times": ["rough r²SCAN relaxations of a search, in our DFT code, 10 runs (156 atoms): 190 to 831 s each on 4 vCPUs (AMD EPYC, Intel Xeon).", "rough r²SCAN bands, with their saddles and descents, in our DFT code, 51 runs (156 atoms): 119 to 6,248 s each on 4 vCPUs (AMD EPYC, Intel Xeon).", "r²SCAN saddle search and single point, in our DFT code, 6 runs (156 atoms): 200 to 942 s each on 8 vCPUs (AMD EPYC, Intel Xeon).", "single points in HSE06, DD-PBE0, HISS, with the search for lower states, in our DFT code, 9 runs (156 atoms): 627 to 898 s each on 16 vCPUs (AMD EPYC).", "HSE06 saddle search and single point, in our DFT code, 5 runs (156 atoms): 642 to 2,080 s each on 16 vCPUs (AMD EPYC).", "r²SCAN relaxation and single point, in our DFT code, 5 runs (156 atoms): 158 to 713 s each on 8 vCPUs (AMD EPYC, Intel Xeon).", "HSE06 relaxation and single point, in our DFT code, 5 runs (156 atoms): 433 to 1,245 s each on 16 vCPUs (AMD EPYC, Intel Xeon).", "the whole cell's rough r²SCAN force constants, by finite differences, in our DFT code, 7 runs (156 atoms): 144 to 160 s each on one H100.", "single points in HSE06, DD-PBE0, HISS, with the search for lower states, in our DFT code (156 atoms): 1,674 s on 32 vCPUs (AMD EPYC)."]}